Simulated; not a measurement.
{"formula": "CsNaCoI4", "space_group": "P2_1/m", "property": "orbital make-up of the electronic states", "method": {"name": "r²SCAN+U+rVV10 (U = 2.3 eV on Co), with Löwdin's projections of the states", "program": "our DFT code", "known_error": "In our tests on eleven compounds of Cr to Ni, VASP's U, which acts on other orbitals than our DFT code's, gave the d states 1 to 9 points more of the valence edge, in one made the lowest empty state another band's, and moved the d states' centre up by up to 0.4 eV and the anion's p down by up to 0.6 in the five where those were compared, while another choice of orbitals often changes a share by 10 to 60% of itself."}, "notes": ["Our DFT code projects the states on free atoms' orbitals, made orthogonal by Löwdin's method, and our own script averages over energy, so counts and shares are approximate.", "A shell's centre is the mean energy of the middle 80% of its filled states, over all its element's atoms, and its marks are the means around their 10% and 90% points. Its count includes its share of the bonds, so a formally empty shell has one too.", "Energies are from the valence-band top, and states are counted down to −12 eV, or −17 for Cs 5p and I 5p. A shell may have gaps between its marks, so its centre is a mean and needn't be a level. Weight in a distant band can pull a mark far out, and the centre too.", "The U lowers the filled states of the shell that it acts on and raises the empty ones, so these figures depend on its size.", "The shares of the highest filled and the lowest empty state are means over any states that are degenerate with them. Those within 0.3 eV can differ, since a flatter band nearby can outweigh that state.", "The rest of the states lies in shells that aren't named, such as most elements' outer s, or in no orbital, as between the atoms. Most metals' empty p shells aren't projected on, so their neighbours' counts and shares take in part of that weight.", "The empty d shell of Cs isn't projected on, so the other atoms' shares take in part of that weight.", "These states are calculated without spin–orbit coupling, which would split Cs 5p and I 5p.", "The remaining notes are on the crystal's structure and ground state.", "In our tests on five chlorides and bromides, the gap in r²SCAN with a U was up to 1.5 eV too narrow.", "With spin–orbit coupling a gap in r²SCAN+U+rVV10 is usually too narrow, so it needn't be nearer the real one than the gap without.", "r²SCAN+U+rVV10 can choose the wrong magnetic order, or give one to a crystal that really has none."], "caution": "The crystal's structure or ground state is in some doubt; see the notes after the results.", "structure": {"cell": {"a": 7.282, "b": 8.051, "c": 10.192, "beta": 109.36}, "sites": [["Cs", "2e", 0.2387, 0.25, 0.0614], ["Na", "2e", 0.2222, 0.25, 0.5545], ["Co", "2e", 0.7974, 0.25, 0.6805], ["I", "2e", 0.5545, 0.25, 0.4296], ["I", "2e", 0.6225, 0.25, 0.867], ["I", "4f", 0.0307, -0.005, 0.7185]], "relaxed_in": "r²SCAN+U+rVV10 (U = 2.3 eV on Co)", "starting_structure": "a calculated one from the Alexandria database"}, "values": {"filled_shells": {"Cs 5p": {"electrons_per_atom": 6.0, "centre_eV": -7.5, "lower_mark_eV": -7.6, "upper_mark_eV": -7.4}, "Co 3d": {"electrons_per_atom": 7.4, "centre_eV": -3.59, "lower_mark_eV": -4.9, "upper_mark_eV": -1.1}, "I 5p": {"electrons_per_atom": 5.6, "centre_eV": -1.28, "lower_mark_eV": -2.8, "upper_mark_eV": -0.4}}, "shares_within_0.3_eV_of_the_valence_band_top_percent": {"I 5p": 92, "Co 3d": 6, "the rest": 1}, "shares_within_0.3_eV_of_the_conduction_band_bottom_percent": {"Co 3d": 82, "I 5p": 12, "the rest": 6}, "shares_of_the_highest_filled_state_percent": {"I 5p": 93, "Co 3d": 6, "the rest": 1}, "shares_of_the_lowest_empty_state_percent": {"Co 3d": 81, "I 5p": 10, "the rest": 9}}, "ground_state": {"method": "r²SCAN+U+rVV10", "program": "our DFT code", "energy_above_hull_meV_per_atom": 20, "magnetic_order": "antiferromagnetic"}, "notes_on_the_results": {"notes": ["The highest energy at which Cs 5p holds most of the states is −7.43 eV, and the next band begins 2.50 eV above that.", "The remaining notes are on the crystal's structure and ground state.", "The electrons with a U may settle in several states, and this is the lowest that a search found in this cell.", "The ground state's band edges weren't searched for again with spin–orbit coupling, so its gap with that may be too wide."]}, "run_times": {"this_property": ["Our DFT code, r²SCAN+U+rVV10 single point with density of states (28 atoms, 3×3×3 k-mesh, 6×6×6 k-mesh for the density of states, spin-polarised): 11 min on 16 vCPUs (Intel Xeon)."]}}